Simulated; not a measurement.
{"formula": "CaNiSi2", "space_group": "R-3m", "property": "relaxed structure and formation energy", "method": {"name": "r²SCAN", "program": "dft", "known_error": "On alloys and other crystals with few anions or none in our tests, it missed measured formation enthalpies by 0.05 eV per atom and volumes by 1.5% on average. Its competing phases and elements may have used any of our builds. Put on one zero, their energies agreed within 0.13 meV per atom in nine of ten, but about one magnetic run in fifty ended in another state."}, "notes": ["A learned potential took the relaxation's first steps, and DFT finished it. No distortion of lower symmetry was looked for, except any that an order of spins or orbitals brings, so the crystal may be unstable against one.", "The hull is built from a list of measured and predicted phases of these elements, in the same method. Most of those were relaxed by a learned potential and then loosely by DFT, which in a few left the potential's cell as it was.", "In our tests the cohesive energies of 22 transition metals missed by 0.4 eV per atom on average, and a compound carries its elements' errors in proportion.", "The states at the Fermi level are averaged over about 0.1 eV.", "The formation energy is relative to fcc Ca, ferromagnetic fcc Ni and diamond Si."], "values": {"formation_energy_eV_per_atom": -0.601, "energy_above_hull_meV_per_atom": 12, "cohesive_energy_eV_per_atom": 4.62, "band_gap_eV": 0.0, "states_at_fermi_level_per_eV_per_atom": 0.27, "unenhanced_sommerfeld_coefficient_mJ_per_K2_per_mol_of_atoms": 0.65, "density_g_per_cm3": 3.7, "volume_Å3_per_atom": 17.38, "magnetic_order": "none", "dimensions_of_bonding": 3, "is_polar": false, "nearest_neighbours_Å": {"Ni–Si": 2.32, "Ca–Si": 3.02}, "neighbours": {"Ca": "8 Si (6 at 3.02 and 2 at 3.34 Å)", "Ni": "6 Si at 2.32 Å", "Si": "3 Ni at 2.32 Å, 3 Si at 2.58 Å and 4 Ca (3 at 3.02 and 1 at 3.34 Å)"}, "shortest_distances_of_other_pairs_Å": {"Ca–Ni": 3.5, "Ca–Ca": 3.86, "Ni–Ni": 3.86}, "lowest_mixture_of_other_formulas": [{"formula": "Ca4Ni5Si10", "space_group": "Immm", "share_of_atoms": 0.528, "formation_energy_eV_per_atom": -0.585, "structure_is_from": "our own calculations"}, {"formula": "Ca2NiSi3", "space_group": "Fmmm", "share_of_atoms": 0.333, "formation_energy_eV_per_atom": -0.604, "structure_is_from": "Alexandria"}, {"formula": "CaNi2Si2", "space_group": "I4/mmm", "share_of_atoms": 0.139, "formation_energy_eV_per_atom": -0.653, "structure_is_from": "the Materials Project"}], "energy_above_that_mixture_meV_per_atom": 0}, "structure": {"cell": {"a": 3.862, "c": 16.15}, "sites": [["Ca", "3a", 0, 0, 0], ["Ni", "3b", 0, 0, 0.5], ["Si", "6c", 0, 0, 0.207]], "relaxed_in": "r²SCAN", "before_relaxation": {"source": "a calculated one from the Alexandria database", "space_group": "R-3m", "cell": {"a": 3.897, "c": 16.074}, "sites": [["Ca", "3a", 0, 0, 0], ["Ni", "3b", 0, 0, 0.5], ["Si", "6c", 0, 0, 0.2076]]}}, "notes_on_the_results": {"notes": ["The crystal lies 12 meV per atom above another structure of this formula, one built by analogy with a form of CaNiGe₂, in space group Cmcm. That structure has a formation energy of −0.613 eV per atom and 16.7 Å³ per atom, and is listed with 8 atoms in its primitive cell. On its own mesh of k-points, that structure's gap is zero in r²SCAN.", "No lower state came from starting with parallel spins.", "Its electrons could fill whole bands, but these overlap the next by at least 1.95 eV."]}, "run_times": {"relaxation_and_ground_state": ["The learned potential PET-OMat, first guess at the structure, which DFT may not use (4 atoms): 9 s on 4 vCPUs (AMD EPYC).", "r²SCAN single point, 4 runs (4 atoms): from 5 s (500 k-points, light settings) to 7 s (500 k-points, spin-polarised, light settings) on 4 vCPUs (AMD EPYC), summing to 26 s.", "r²SCAN relaxation (4 atoms, 675 k-points, 6 steps): 11 s on 4 vCPUs (AMD EPYC).", "r²SCAN relaxation (4 atoms, 4,000 k-points, 6 steps): 13 s on 16 vCPUs (AMD EPYC).", "r²SCAN single point with band energies (4 atoms, 700 k-points, bands at 305 k-points): 10 s on 4 vCPUs (AMD EPYC).", "Together these used 7.2 vCPU-minutes."]}}